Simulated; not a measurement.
{"formula": "ZnAu2I4", "space_group": "I-42m", "property": "refractive index and optical absorption", "method": {"name": "r²SCAN+rVV10 by independent particles, moved to HSE06's gap, without excitons, local fields, phonons or spin–orbit coupling", "program": "dft", "known_error": "In our tests on 54 crystals with direct gaps over 1.2 eV, it missed the refractive index measured below the gap by 3% on average, while Abbe numbers were about a quarter too high, and absorption near the edge was often only half the measured."}, "notes": ["If p, d or f levels of Au and I form a band edge, spin–orbit coupling mixes them, which can shrink the spread between polarisations.", "The onsets share the error of HSE06's gap. In our tests on 31 oxides and halides of Zn, Cd, Ga, In, Ge, Sn or Sb, HSE06's gap was nearly always narrower than the measured one, by 0.55 eV on average.", "The remaining notes are on the crystal's structure and ground state.", "In our tests on compounds of Rh, Ir, Pd, Pt or Au with oxygen or a halogen, the gap in r²SCAN+rVV10 was typically 30 to 50% narrower than HSE06's, which may itself be too wide.", "With spin–orbit coupling a gap in r²SCAN+rVV10 is usually too narrow, so it needn't be nearer the real one than the gap without."], "caution": "Some of these results are doubtful; see the notes after them.", "structure": {"cell": {"a": 6.321, "c": 11.873}, "sites": [["Au", "4d", 0, 0.5, 0.25], ["Zn", "2a", 0, 0, 0], ["I", "8i", 0.2467, 0.2467, 0.3883]], "relaxed_in": "r²SCAN+rVV10", "starting_structure": "a guess, made by putting other elements into a structure that a learned potential had relaxed, and scaling its cell"}, "values": {"refractive_index_at_long_wavelengths": 2.38, "electronic_permittivity": 5.64, "refractive_index_at_589_nm": 2.66, "refractive_index_at_589_nm_by_polarisation": {"across c": 2.71, "along c": 2.55}, "birefringence_at_long_wavelengths": 0.029, "birefringence_at_589_nm": 0.156, "abbe_number": null, "onset_of_direct_absorption_at_1_per_μm_eV": 2.1, "onset_above_band_gap_eV": 0.03, "onset_of_direct_absorption_at_10_per_μm_eV": 3.24, "direct_absorption_at_589_nm_per_μm": 1.1, "efficiency_of_an_ideal_solar_cell_0.5_μm_thick_by_direct_absorption_percent": 19.7}, "ground_state": {"method": "r²SCAN+rVV10", "program": "dft", "energy_above_hull_meV_per_atom": 111, "magnetic_order": "none"}, "notes_on_the_results": {"notes": ["Every transition is moved up by 0.70 eV, which makes the least direct gap 2.07 eV, as in HSE06. That is also its band gap.", "The transition across r²SCAN+rVV10's least direct gap, at Γ, is allowed: its Kane energy 2|p|²/m is 3.86 eV, as a mean over polarisations (5.8 across c and 0.00 along c). That is summed over the 2 transitions within about 0.03 eV of the lowest.", "Some polarisation reaches 1 per μm at 2.08 eV, and at 2.44 eV all of them do, a spread of 0.35 eV. By axis, it is first reached at 2.08 eV across c and 2.44 eV along c.", "Up to 9 eV, the mean ε₂, smoothed by 0.1 eV, has peaks of 5.3 at 3.7 eV, 4.5 at 5.2 eV and 10 at 7.4 eV.", "Light of 589 nm lies above the direct gap, so the index there is the real part of a complex one, which we haven't tested and which can change fast with the wavelength. The mean index rises by 0.1429 from 656 to 486 nm, for an Abbe number of 11.6, which doesn't count, since the crystal absorbs at or near those wavelengths.", "Sunlight (AM1.5G) offers 13.1 mA/cm² above the band gap of 2.07 eV, of which a film 500 nm thick on a mirror, with no reflection at its front, absorbs 12.1. With only the radiative loss of a perfect absorber with that gap, a film's efficiency would be 19.7%.", "Spin–orbit coupling, which is left out, narrows the least direct gap by 0.26 eV, and may move the onsets by as much. The absorption at 589 nm could then be much stronger.", "The remaining notes are on the crystal's structure and ground state.", "Another structure of this formula, one built by analogy with a form of Ag₂ZnI₄, in space group Pmn2_1, lies 22 meV per atom below the crystal."]}, "run_times": {"this_property": ["HSE06 single point with band energies (7 atoms, 75 k-points, bands at 2 k-points): 38 s on 16 vCPUs (Intel Xeon).", "r²SCAN+rVV10 single point with independent-particle optics (7 atoms, 75 k-points, 101 bands, k·p interpolation between the k-points): 52 s on 4 vCPUs (Intel Xeon).", "r²SCAN+rVV10 single point with independent-particle optics (7 atoms, 75 k-points, 1 k-point for the optics, 13 empty bands): 47 s on 4 vCPUs (Intel Xeon).", "Together these used 17 vCPU-minutes."]}}